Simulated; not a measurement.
{"formula": "C18H20O", "space_group": "P-1", "property": "Bader charges", "method": {"name": "r²SCAN+rVV10, with Bader's analysis of the density", "program": "our DFT code", "known_error": "In our tests on over 100 crystals, our DFT code's and VASP's mean charges of an element differed by 0.01 e in the median, and by about 0.3 e at most, in perchlorates, where our DFT code's match a calculation with all the electrons."}, "notes": ["Sites are numbered by element in the order of the structure's list, and are given only where an element's atoms differ by 0.05 e or more.", "A Bader charge is not an oxidation state: in a salt it's usually smaller, and in an alloy it also counts how the atoms share the space.", "Our own script averages the atoms' charges, and gives any maximum of the density on a bond between two like atoms of a non-metal or metalloid to those atoms.", "The remaining notes are on the crystal's structure and ground state.", "In a crystal of molecules, the gap in r²SCAN+rVV10 was typically 35 to 45% narrower than by G₀W₀ in our tests."], "caution": "The crystal's structure or ground state is in some doubt; see the notes after the results.", "values": {"mean_charges_e": {"C": 0.02, "H": 0.04, "O": -1.17}, "charges_of_unlike_sites_e": {"C1": 0.47, "C2": -0.01, "C3": -0.05, "C4": -0.07, "C5": -0.02, "C6": -0.01, "C7": 0.01, "C8": 0.46, "C9": -0.02, "C10": -0.02, "C11": -0.02, "C12": -0.02, "C13": -0.04, "C14": -0.02, "C15": -0.06, "C16": -0.05, "C17": -0.04, "C18": -0.05}, "mean_basin_volumes_Å3": {"C": 10.3, "H": 6.5, "O": 13.7}}, "structure": {"cell": {"a": 6.698, "b": 9.964, "c": 11.115, "alpha": 67.95, "beta": 76.35, "gamma": 85.64}, "sites": [["C", "2i", -0.0111, 0.3499, 0.3657], ["C", "2i", 0.0594, 0.432, 0.8177], ["C", "2i", 0.1125, 0.5753, 0.7355], ["C", "2i", 0.0784, 0.8989, 0.1503], ["C", "2i", 0.0967, 0.637, 0.203], ["C", "2i", 0.1673, 0.3569, 0.9286], ["C", "2i", 0.1437, 0.4175, 0.3889], ["C", "2i", 0.1801, 0.8698, 0.5938], ["C", "2i", 0.1578, 0.7894, 0.1129], ["C", "2i", 0.1982, 0.5614, 0.3058], ["C", "2i", 0.2545, 0.3368, 0.4971], ["C", "2i", 0.3071, 0.8099, 0.9856], ["C", "2i", 0.388, 0.9464, 0.8962], ["C", "2i", 0.3702, 0.6316, 0.3272], ["C", "2i", 0.3766, 0.6894, 0.9523], ["C", "2i", 0.3978, 0.1609, 0.2502], ["C", "2i", 0.5326, 0.9607, 0.7797], ["C", "2i", 0.4771, 0.2965, 0.1635], ["H", "2i", -0.0275, 0.8771, 0.2458], ["H", "2i", 0.0701, 0.349, 0.0254], ["H", "2i", 0.1246, 0.8557, 0.6988], ["H", "2i", 0.1147, 1.0115, 0.0888], ["H", "2i", 0.1703, 0.9832, 0.5318], ["H", "2i", 0.2324, 0.6278, 0.753], ["H", "2i", 0.2021, 0.2246, 0.5473], ["H", "2i", 0.3073, 0.4152, 0.9144], ["H", "2i", 0.2091, 0.2466, 0.9356], ["H", "2i", 0.2308, 0.3867, 0.5717], ["H", "2i", 0.3399, 0.8351, 0.578], ["H", "2i", 0.3393, 0.0423, 0.9185], ["H", "2i", 0.3213, 0.6571, 0.4174], ["H", "2i", 0.2821, 0.1505, 0.3397], ["H", "2i", 0.3154, 0.583, 0.0191], ["H", "2i", 0.4204, 0.3378, 0.4569], ["H", "2i", 0.4225, 0.7317, 0.2437], ["H", "2i", 0.4229, 0.3915, 0.1863], ["H", "2i", 0.5015, 0.5598, 0.3406], ["H", "2i", 0.4057, 0.933, 0.2873], ["O", "2i", 0.0537, 0.7924, 0.5546]], "relaxed_in": "r²SCAN+rVV10", "starting_structure": "a measured one from the Crystallography Open Database"}, "ground_state": {"method": "r²SCAN+rVV10", "program": "our DFT code", "energy_above_hull_meV_per_atom": 147, "magnetic_order": "none"}, "notes_on_the_results": {"notes": ["The remaining notes are on the crystal's structure and ground state.", "Its volume ends 9% smaller and its cell's a ends 8% shorter than in the measured structure from which it began. The calculation leaves out thermal and zero-point expansion."]}, "run_times": {"this_property": ["Our DFT code, r²SCAN+rVV10 single point with Bader charges (78 atoms, 60 k-points): 64 s on 16 vCPUs (Intel Xeon)."]}}